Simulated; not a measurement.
{"formula": "Ti3AlC2", "space_group": "P6_3/mmc", "property": "the optical frequencies, with the atoms that move in each", "method": {"name": "lattice dynamics at Γ, starting from the crystal as relaxed in BLYP", "program": "our DFT code", "run_in": "BLYP", "as_run": ["Our DFT code calculated the vibrations at Γ by perturbation theory in BLYP, for the relaxed crystal."], "in_general": "The harmonic frequencies at the zone centre of the primitive cell are calculated in the ground state's own method and magnetic order, for a metal or an insulator. They leave out the longitudinal shift, anharmonicity and the rest of the zone, so they can't show that a crystal is stable. Against 15 or more crystals' measurements, r²SCAN's and HSE06's highest frequency was typically 2 or 3% off, more if soft. Our DFT code gives the force constants, or VASP the forces on displaced atoms, from which our own scripts take them. The scripts impose the crystal's symmetry and the acoustic sum rule, and find the modes."}, "notes": ["Our DFT code calculated the vibrations at Γ by perturbation theory in BLYP, for the relaxed crystal."], "values": {"lowest_optical_vibration_at_Γ_in_cm⁻¹": 69, "highest_vibration_at_Γ_without_the_longitudinal_shift_in_cm⁻¹": 628}, "structure": {"cell": {"a": 3.118, "c": 18.791}, "sites": [["Ti", "2a", 0, 0, 0], ["Ti", "4f", "1/3", "2/3", 0.1269], ["Al", "2b", 0, 0, 0.25], ["C", "4f", "1/3", "2/3", 0.5699]], "relaxed_in": "BLYP", "starting_structure": "a calculated one from the Materials Project"}, "notes_on_the_results": {"notes": ["Optical vibrations at Γ in cm⁻¹, each with the element that has the largest share of its kinetic energy: 69 (×2, 86% Ti), 108 (87% Ti), 117 (×2, 66% Al), 152 (×2, 85% Al), 168 (×2, 92% Ti), 182 (×2, 61% Ti), 189 (48% Ti), 256 (×2, 100% Ti), 256 (×2, 99% Ti), 256 (94% Ti), 267 (76% Al), 317 (52% Al), 366 (94% Ti), 380 (83% Ti), 506 (81% C), 515 (82% C), 579 (×2, 86% C), 580 (×2, 86% C), 583 (×2, 92% C), 584 (×2, 92% C), 623 (94% C), 628 (94% C).", "Each element's frequency in cm⁻¹, if one of its atoms moved in every primitive cell, all in step, with the other atoms held, as a root mean square over sites and directions: Ti 261, Al 192 and C 547. That leaves out the forces between an atom and its own copies, the nearest 3.1 Å away, so an atom that moved alone could be far faster. The root mean square of all the frequencies at Γ, with the three acoustic ones as zero, is 374 cm⁻¹."]}, "run_times": {"this_calculation": ["Our DFT code, BLYP DFPT Γ-point phonons with their ground state (12 atoms, 768 k-points): 96 s on 16 vCPUs (Intel Xeon)."]}}